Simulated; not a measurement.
{"formula": "HfGeO4", "space_group": "I4_1/a", "property": "relaxed structure and ground state", "method": {"name": "vdW-DF3-opt2", "program": "VASP 6.6.1", "in_general": "The crystal is relaxed with density functional theory in VASP, a plane-wave PAW code, using vdW-DF3-opt2, a nonlocal van der Waals functional, with spin. DFT starts from a learned potential's guess (PET-MAD or PET-OMat) where that lies near the starting structure, and from the starting structure too where the guess goes far. A few collinear magnetic orders are tried wherever a moment survives, and the relaxation keeps the starting symmetry unless such an order lowers it. All this is at 0 K, for perfectly ordered crystals, without zero-point energy, spin–orbit coupling or a Hubbard U. VASP gives the energies, forces and stresses, and our own optimiser moves the atoms and the cell, with the stress corrected for the finite cutoff."}, "structure": {"origin_choice": 2, "cell": {"a": 4.87, "c": 10.524}, "sites": [["Hf", "4a", 0, 0.25, 0.125], ["Ge", "4b", 0, 0.25, 0.625], ["O", "16f", 0.1737, 0.0192, 0.2924]], "relaxed_in": "vdW-DF3-opt2", "starting_structure": "a measured one from the Crystallography Open Database", "before_relaxation": {"space_group": "I4_1/a", "origin_choice": 2, "cell": {"a": 4.862, "c": 10.497}, "sites": [["Hf", "4a", 0, 0.25, 0.125], ["Ge", "4b", 0, 0.25, 0.625], ["O", "16f", 0.1739, 0.0178, 0.2919]]}}, "values": {"volume_Å3_per_atom": 10.4, "density_g_per_cm3": 8.38, "formation_energy_eV_per_atom": -2.786, "band_gap_eV": 4.15, "least_direct_gap_eV": 4.24, "magnetic_order": "none"}, "measured": ["Measured at an unlisted temperature: a = 4.862 Å and c = 10.497 Å (Ennaciri et al., Journal of the Less Common Metals, 1986; COD 1001684). The relaxed volume is 0.6% larger. In the measured cell, the relaxed fractional coordinates put every atom within 0.01 Å of its measured place."], "notes_on_the_results": {"notes": ["Relaxed HfGeO₄: space group I4_1/a, 12 atoms in the primitive cell, 10.40 Å³ per atom, 8.38 g/cm³", "Neighbours: Hf has 8 O (4 at 2.13 and 4 at 2.25 Å) [HfO₈ triangular dodecahedron]. Ge has 4 O at 1.79 Å [GeO₄ tetrahedron, angles 104 to 122°]. O has 1 Ge at 1.79 Å and 2 Hf at 2.13 and 2.25 Å. The shortest Hf–Ge distance is 3.44 Å, Hf–Hf 3.58 Å and Ge–Ge 3.58 Å.", "Formation energy: −2.786 eV per atom, from hcp Hf (space group P6_3/mmc), Ge (space group Fd-3m) and O₂ molecules.", "Magnetism: no moments survive from a start with parallel spins.", "Band gap (vdW-DF3-opt2): 4.15 eV, indirect, from Γ to a point near k = (0.58, 0.14, 0). The least direct gap is 4.24 eV, at Γ. Here k is in the reciprocal axes of the conventional cell."]}, "run_times": {"this_calculation": ["VASP, vdW-DF3-opt2 single point, 2 runs (12 atoms): 60 s (36 k-points, spin-polarised, light settings) and 2.1 min (144 k-points) on 16 vCPUs (AMD EPYC).", "The learned potential PET-OMat, finite-difference Hessian to precondition DFT's relaxation (12 atoms): 10 s on 4 vCPUs (AMD EPYC).", "VASP, vdW-DF3-opt2 relaxation (12 atoms, 36 k-points, 3 steps): 3.8 min on 16 vCPUs (AMD EPYC).", "VASP, vdW-DF3-opt2 single point with band energies (12 atoms, 75 k-points, bands at 130 k-points): 1.7 min on 16 vCPUs (AMD EPYC).", "Together these used 2.3 vCPU-hours."]}}